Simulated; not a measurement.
{"formula": "CdZnMnTe3", "space_group": "Imm2", "property": "magnetocrystalline anisotropy and orbital moments", "method": {"name": "r²SCAN with spin–orbit coupling, in the projected form, by second variation", "program": "dft", "known_error": "On insulators with first-row d³ or high-spin d⁵ ions in our tests, it missed the measured anisotropy by up to 0.35 meV per magnetic atom. On eight of those in the DFT code, second variation missed by up to 0.13 meV, which was half of that crystal's measured value, and gave the wrong sign for one with a tiny anisotropy. r²SCAN has no unique form for spins that can tilt. On 60 random magnets with small cells, in the DFT code but with older PAW data and coarser k-meshes, the spin–orbit part in its multicollinear form, which we trust less, differed from the projected form's by a median of 21%, and had the other sign for 6. In the projected form, second variation came within 10% of self-consistent runs for 56 of the 58 of those that had both."}, "notes": ["In the calculated order, spins are opposed in all of the Mn–Mn pairs at 4.43 Å and in none at 6.26 Å. The real crystal's pattern can be another.", "The anisotropy is for 0 K, and includes the dipolar energy. We haven't tested the orbital moments against measurements.", "The remaining notes are on the crystal's structure and ground state.", "Without a U, the gap in r²SCAN+rVV10 of a compound with moments on an open d shell can be several times too narrow.", "With spin–orbit coupling a gap in r²SCAN+rVV10 is usually too narrow, so it needn't be nearer the real one than the gap without.", "r²SCAN+rVV10 can choose the wrong magnetic order, or give one to a crystal that really has none."], "structure": {"cell": {"a": 4.419, "b": 4.432, "c": 19.05}, "sites": [["Cd", "2a", 0, 0, 0], ["Zn", "2a", 0, 0, 0.333], ["Mn", "2a", 0, 0, 0.6726], ["Te", "2b", 0, 0.5, 0.2556], ["Te", "2b", 0, 0.5, 0.591], ["Te", "2b", 0, 0.5, 0.91]], "relaxed_in": "r²SCAN+rVV10", "starting_structure": "a calculated one from the Materials Project"}, "values": {"anisotropy_constant_MJ_per_m3": 0.015, "anisotropy_energy_meV_per_magnetic_atom": 0.017, "easy_axis": "[−0.23 1 0]", "hard_axis": "c", "direction_is_clear_of_the_known_error": false, "orbital_moments_μB": {"spins along [−0.23 1 0]": {"Mn": 0.027}, "spins along [1 0.22 0]": {"Mn": 0.026}}}, "ground_state": {"method": "r²SCAN+rVV10", "program": "dft", "energy_above_hull_meV_per_atom": 18, "magnetic_order": "antiferromagnetic"}, "notes_on_the_results": {"notes": ["Spin–orbit coupling is added to the collinear state by second variation. In r²SCAN the spin moments within atomic spheres are Mn ±4.33 μB. Without spin–orbit coupling, and on a rough k-mesh, the gap is about 1.8 eV.", "The easiest direction comes out as [−0.23 1 0]. Spins along [1 0.22 0] cost 0.0172 meV per magnetic atom more, and along c, the hardest, 0.1161. The barrier between the first two is K = 0.0148 MJ/m³, to within about 0.0011 from the k-points and their smearing. K is less than semilocal functionals usually miss by in an insulator, so which direction is easier isn't settled. The order has less symmetry than the crystal, and this is for the domain whose spins are reversed by the shortest step along [1 −1 1] and kept by that along [111].", "In meV per magnetic atom, the energy along [1 0.22 0] less that along [−0.23 1 0] is made of +0.0170 from spin–orbit coupling in second variation and +0.0002 from the dipolar fields between the atoms (without a sample's shape). Half the change in each element's spin–orbit energy is Cd +0.0041, Zn −0.0008, Mn +0.0118, Te +0.0019. That splits what two elements cause together equally between them, and would add up to the first part if second order were exact.", "Orbital moments are means over a site's atoms, projected on orthogonalised (Löwdin) atomic orbitals, in second variation, and positive where parallel to the atom's spin.", "The dipolar part is summed over the spin density of the run without spin–orbit coupling. It leaves out each atom's field on itself, taking an atom to be all the points that lie nearest to it.", "In its projected form, r²SCAN sees the spin density only along the direction that is being tested, so a tilt of the spins away from that direction has no exchange field.", "The finest k-mesh has 288 points, with a smearing of 0.05 eV. The directions are compared by their free energies at that smearing. The PAW data and the cutoff, of 528 eV, are the defaults of the DFT code."]}, "run_times": {"this_property": ["r²SCAN single point (12 atoms, 36 k-points, spin-polarised): 53 s on 4 vCPUs (Intel Xeon).", "NumPy and SciPy, dipolar sum over the spin density: 19 s on 4 vCPUs (Intel Xeon).", "r²SCAN single point with force-theorem magnetic anisotropy, continued from the converged state, 2 runs (12 atoms, 36 k-points, spin-polarised): 74 s and 4.8 min (288-point k-mesh for the non-self-consistent bands) on 4 vCPUs (Intel Xeon).", "Together these used 29 vCPU-minutes."]}}